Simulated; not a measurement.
{"formula": "Ba2GeS4", "space_group": "Pnma", "property": "point defect", "of": {"defect": "interstitial H"}, "method": {"name": "r²SCAN+rVV10 supercell at one k-point, searched from several starting structures in PBEsol, corrected for its size, and set against HSE06's band edges", "program": "VASP 6.6.1, with our DFT code for the band edges and the permittivity, and pydefect 0.10.1 for the correction"}, "notes": ["Charges from +1 to −1 were calculated, in a supercell of 56 atoms whose images lie 11.3 Å apart. There, at one mean-value k-point, away from Γ, VASP relaxed eleven defect structures with PBEsol, and then, with r²SCAN+rVV10, the best at each charge that the defect held. A relaxation stops, often at its first step in the second functional, once it is predicted to gain under 4 meV more in the first or 8 meV in the second, and that gain is counted. One that runs out of steps may have up to 50 meV left. The size correction (after Kumagai and Oba) uses a static permittivity of 13 to 21 by axis.", "Only its likeliest places were calculated, so a lower one may have been missed. Only the nearest neighbours are listed, so longer bonds may be left out.", "The remaining notes are on the crystal's structure and ground state.", "A real form can lie above another if it is made at high pressure or temperature. DFT can also misrank two forms, as r²SCAN puts rutile above anatase, and hcp Co above bcc.", "The gap in r²SCAN+rVV10 is typically 20 to 30% too narrow, by our tests."], "caution": "Some of these results are doubtful; see the notes after them.", "values": {"stable_charges": null, "transition_levels": null, "formation_energy_with_fermi_level_at_valence_band_top_eV": null, "formation_energy_with_fermi_level_in_mid_gap_eV": null}, "structure": {"cell": {"a": 8.963, "b": 6.831, "c": 12.279}, "sites": [["Ba", "4c", 0.0186, 0.25, 0.1704], ["Ba", "4c", 0.3738, 0.25, 0.9179], ["Ge", "4c", 0.2725, 0.25, 0.5754], ["S", "4c", 0.0161, 0.25, 0.9048], ["S", "4c", 0.1877, 0.25, 0.4062], ["S", "8d", 0.1743, 0.5131, 0.6471]], "relaxed_in": "r²SCAN+rVV10", "starting_structure": "a measured one from the Crystallography Open Database"}, "ground_state": {"method": "r²SCAN+rVV10", "program": "our DFT code", "energy_above_hull_meV_per_atom": 15, "magnetic_order": "none"}, "notes_on_the_results": {"notes": ["The perfect crystal gains by a distortion that a defect or a carrier set off in another calculation, so it is probably unstable at 0 K, and these numbers are for the undistorted form.", "The band edges are HSE06's, by our DFT code, 3.4 eV apart. Aligned by the mean electrostatic potential, HSE06's valence-band top lies 0.38 eV below r²SCAN+rVV10's, and its conduction-band bottom 0.23 eV above r²SCAN+rVV10's, whose gap is 2.76 eV with the supercell's settings. Unless it is said below, a deep level stays put while those edges move, so its depth changes by that edge's shift.", "The defect's levels aren't settled, since at a charge of −1 the whole cell rearranged. Started from the same rearrangement, the perfect supercell gains nothing that matters in PBEsol, so the rearrangement is the defect's own, and reaches too far for this cell.", "The study goes on without counting those runs of the defect, so none of the numbers below is settled. As the Fermi level rises through the gap, the defect's charge goes from +1 to −1. (+1/−1) lies 2.29 eV above the valence-band top and 1.08 eV below the conduction-band bottom. It takes more than one electron at once, but there the charge 0 lies 0.08 eV higher with its electron self-trapped (and its self-interaction taken out), so near that a negative U isn't shown. A missing state could only deepen the donor level.", "At a charge of +1, it has 1 S at 1.40 Å. At a charge of −1, it has 1 Ge at 1.66 Å.", "Formation energy, not settled: 1.24 eV with the Fermi level in mid-gap (−0.44 eV at the valence-band top and 0.77 eV at the conduction-band bottom), under the conditions of growth that favour the defect most, with a chemical potential, counted from the element at 0 K, of −0.71 eV for H, in equilibrium with H₂ gas at 1000 K and 1 bar. Steam and other gaseous compounds are counted only as solids at 0 K, so in a crystal that hydrogen reduces easily the true energy is higher. Where the energy is below zero, the defect would form until it had moved the Fermi level. From H₂ gas at 1000 K and 1 bar, whatever else that would form, H⁺ costs −0.44 eV with the Fermi level at the valence-band top.", "At a charge of 0 the defect can capture a hole from the valence-band top, which frees 2.37 eV. Its luminescence isn't settled, since its levels aren't, so these numbers are only for information. The atoms then move, by 6.6 amu^½ Å in mass-weighted distance, and give 1.22 eV to phonons, so the emission peaks at 1.15 eV. Of that relaxation, 0.21 eV is the correction for the cell's size, mostly for the ions' polarisation beyond it. The motion and its forces are only those within the cell. By the forces that set off that motion, the phonons' mean energy is 31 meV, and so the Huang–Rhys factor is 39. That makes the band 0.46 eV wide at half its height in the cold, and 0.63 eV at 300 K. The two states' parabolas cross 0.27 eV up, which is the classical barrier to capture without light. Any error in HSE06's gap passes into these energies. This capture is at the level (+1/0), 2.37 eV above the valence-band top and 1.00 eV below the conduction-band bottom. That isn't among the levels above, since the state at a charge of 0 misses being stable by 0.08 eV where it comes nearest. In that state the electron traps itself. 34% of its orbital is on one Ge, with 52% in all on four S nearby. The Ge's 4 bonds to S, of 2.18 to 2.22 Å, lengthen by between 0.04 and 0.42 Å. A bond forms between one H and one S, which close from 2.10 to 1.38 Å. A bond breaks between one H and one S, which part from 1.40 to 2.25 Å.", "At a charge of +1 and −1 at least one starting structure didn't settle, or rearranged the whole cell, and is left out.", "These further numbers aren't settled. Another state at a charge of −1 isn't counted, since the whole cell rearranged. If it is counted, then by r²SCAN+rVV10's own states, at +1, 0 and −1, without the trapped one, (+1/−1) lies 1.31 eV below the conduction-band bottom.", "The remaining notes are on the crystal's structure and ground state.", "The crystal lies 15 meV per atom above another structure of this formula, one built by analogy with a form of Sr₂GeS₄, in space group P2_1/m."], "on_the_method": {"known_error": "This sort of defect wasn't checked systematically, but donors' levels deeper than 0.1 eV were 0.4 eV from measured ones on average, and anion vacancies' 0.6 eV; formation energies were 0.5 eV off for Schottky and Frenkel pairs, nearly all in halides, and a like calculation of neutral oxygen vacancies was 0.8 eV off."}}, "run_times": {"this_property": ["Our DFT code, r²SCAN single point (28 atoms, 18 k-points): 24 s on 4 vCPUs (AMD EPYC).", "Our DFT code, r²SCAN single point (28 atoms, 48 k-points): 8 s on 16 vCPUs (AMD EPYC).", "Our DFT code, r²SCAN single point with band energies, 2 runs (28 atoms, 18 k-points): 13 s (bands at 19 k-points) and 22 s (bands at 44 k-points) on 16 vCPUs (AMD EPYC).", "Our DFT code, HSE06 single point with band energies (28 atoms, 18 k-points, bands at 1 k-point): 3.6 min on 32 vCPUs (AMD EPYC).", "Our DFT code, r²SCAN single point with band energies (28 atoms, 32 k-points, bands at 4 k-points): 14 s on 16 vCPUs (AMD EPYC).", "Our DFT code, r²SCAN DFPT Γ-point phonons, permittivity and Born charges with their ground state (28 atoms, 24 k-points, further k-points of its own for the field's response): 3.8 min on 16 vCPUs (AMD EPYC).", "pydefect, finite-size charge corrections, 20 runs: 2 to 4 s each on 4 vCPUs (AMD EPYC), summing to 54 s.", "Its runs, timed or not, include those on the perfect crystal, and any on an element, but not those behind its hull of competing phases."]}}